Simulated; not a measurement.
{"formula": "Mg2Cu2Zn", "space_group": "C2/c", "property": "orbital make-up of the electronic states", "method": {"name": "r²SCAN, with Löwdin's projections of the states", "program": "our DFT code", "known_error": "In our tests on 61 crystals, our DFT code and VASP agreed within 0.05 eV on a centre and 1 point on a share nine times in ten, but another choice of orbitals often changes a share by 10 to 60% of itself, and typically moves a centre by 0.1 eV, or by 0.3 for an early metal's d and 0.7 for a metal's p."}, "notes": ["Our DFT code projects the states on free atoms' orbitals, made orthogonal by Löwdin's method, and our own script averages over energy, so counts and shares are approximate.", "A shell's centre is the mean energy of the middle 80% of its filled states, over all its element's atoms, and its marks are the means around their 10% and 90% points. Its count includes its share of the bonds, so a formally empty shell has one too.", "In our tests against measurement (in arXiv:1505.05245 and arXiv:2007.11150), r²SCAN put the d states of Zn and Cd 1.6 to 3.2 eV too high.", "Energies are from the Fermi level, and states are counted down to −12 eV, or −17 for Zn 3d. A shell may have gaps between its marks, so its centre is a mean and needn't be a level. Weight in a distant band can pull a mark far out, and the centre too.", "Densities of states are of both spins, and are converged to about 5%, except beside narrow peaks and in dips. Those at the Fermi level are averaged over about 0.1 eV, so beside a steep edge they take in its tail."], "caution": "Some of these results are doubtful; see the notes after them.", "structure": {"cell": {"a": 8.869, "b": 5.123, "c": 7.134, "beta": 104.65}, "sites": [["Mg", "8f", 0.1542, 0.1349, 0.1487], ["Cu", "8f", 0.129, 0.364, 0.4918], ["Zn", "4e", 0, 0.6834, 0.25]], "relaxed_in": "r²SCAN", "starting_structure": "a calculated one from the Alexandria database"}, "values": {"filled_shells": {"Cu 3d": {"electrons_per_atom": 9.8, "centre_eV": -3.34, "lower_mark_eV": -4.1, "upper_mark_eV": -2.6}, "Zn 3d": {"electrons_per_atom": 10.0, "centre_eV": -7.58, "lower_mark_eV": -7.7, "upper_mark_eV": -7.4}}, "states_at_the_fermi_level_per_eV_per_atom": 0.29, "mean_states_per_eV_per_atom_in_ranges_from_the_fermi_level": {"−1.5 to 0 eV": 0.32, "−0.3 to 0 eV": 0.29, "0 to 0.3 eV": 0.29, "0 to 1.5 eV": 0.27}, "shares_at_the_fermi_level_percent": {"Cu 3d": 8, "the rest": 92}, "states_at_the_fermi_level_per_eV_per_atom_of_its_element": {"Cu 3d": 0.054, "Zn 3d": 0.006}}, "ground_state": {"method": "r²SCAN", "program": "our DFT code", "energy_above_hull_meV_per_atom": 59, "magnetic_order": "none"}, "notes_on_the_results": {"notes": ["Within 1.5 eV of the Fermi level the density of states, per eV and atom and averaged over about 0.1 eV, is highest (0.34) at −0.60 eV. Within 1.5 eV of the Fermi level it is lowest (0.26) at +0.80 eV.", "The rest of the states lies in shells that aren't named, such as most elements' outer s, or in no orbital, as between the atoms. At the Fermi level it is so large that the named shells are a poor description. Most metals' empty p shells aren't projected on, so their neighbours' counts and shares take in part of that weight."]}, "run_times": {"this_property": ["Our DFT code, r²SCAN single point with density of states (10 atoms, 320 k-points, 2,250-point k-mesh for the density of states): 35 s on 16 vCPUs (AMD EPYC)."]}}